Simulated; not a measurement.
{"formula": "ScS", "space_group": "P6_3/mmc", "property": "band gap", "method": {"name": "HSE06, without phonons or spin–orbit coupling", "program": "dft", "known_error": "In our tests HSE06 closed several narrow gaps, of up to 0.3 eV, and an optical one of 0.75 eV. A zero can also be false where the real crystal has a lower symmetry."}, "notes": ["The calculation keeps the crystal's symmetry, so it could miss a gap that needs orbitals or charges to order, or atoms to pair."], "structure": {"cell": {"a": 3.641, "c": 12.365}, "sites": [["Sc", "4f", "1/3", "2/3", 0.6165], ["S", "2a", 0, 0, 0], ["S", "2c", "1/3", "2/3", 0.25]], "relaxed_in": "r²SCAN", "starting_structure": "a calculated one from the Open Quantum Materials Database"}, "values": {"band_gap_eV": 0.0}, "measured": ["Measured on ScS (Fm-3m): band gap 0 eV (metallic, no gap).", "Measured on ScS (Fm-3m): band gap 0 eV (a metal, no gap)."], "ground_state": {"method": "r²SCAN", "program": "dft", "energy_above_hull_meV_per_atom": 0, "band_gap_eV": 0.0, "magnetic_order": "none"}, "run_times": {"this_property": ["HSE06 single point with band energies (8 atoms, 192 k-points, bands at 8 k-points): 98 s on 16 vCPUs (AMD EPYC)."]}}